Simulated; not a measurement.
{"formula": "Nb3Ru5B2", "space_group": "P4/mbm", "property": "electron–phonon coupling and superconductivity", "method": {"name": "Harmonic phonons and their coupling to the electrons by linear response in r²SCAN, without spin–orbit coupling, and then the isotropic Eliashberg equations, with an assumed μ* of 0.13, the conventional value (arXiv:cond-mat/9604124), which we take at the phonons' root mean square energy", "program": "dft", "known_error": "In our tests on 39 superconductors it gave 0.3 to 5.5 times the measured transition temperature, and typically 1.3 times, on 20 its λ was typically 1.5 times the value inferred from experiment, and a few metals that hardly superconduct, or don't, got transitions of up to 12 K."}, "notes": ["The mesh of phonons stands for a supercell 11 Å wide. The electrons' smearing of 0.4 eV, with which the phonons were calculated, can hide a weak charge-density wave. For the sums over the Fermi surface, the phonons and their coupling were interpolated onto a much denser mesh.", "Our own script gets the gap at 0 K, which is Δ and not 2Δ, from the isotropic transition by Mitrović's fit, the coherence length from that gap, and the penetration depth from λ and the plasma energy, as means over directions for a crystal without defects."], "caution": "Some of these results are doubtful; see the notes after them.", "values": {"electron_phonon_coupling_lambda": 0.51, "lambda_by_the_element_that_moves": {"Nb": 0.33, "Ru": 0.17, "B": 0.01}, "three_lowest_branches_share_of_lambda_percent": 53, "most_strongly_coupled_share_of_the_zone_that_gives_half_of_lambda_percent": 16, "superconducting_temperature_K": 1.2, "superconducting_temperature_at_other_mu_star_K": {"0.10": 1.9, "0.16": 0.62}, "superconducting_temperature_anisotropic_K": 5.6, "superconducting_temperature_by_mcmillans_formula_K": 1.3, "superconducting_temperature_by_allen_and_dynes_formula_K": 1.3, "superconducting_gap_meV": 0.18, "gap_spread_percent": 170, "london_penetration_depth_nm": 89, "coherence_length_nm": 340, "sommerfeld_coefficient_with_phonon_enhancement_mJ_per_K2_per_mol_of_formula_units": 7.2, "states_of_both_spins_at_fermi_level_per_eV_per_atom": 0.2, "plasma_energy_eV": 2.7, "root_mean_square_fermi_speed_1e6_m_per_s": 0.43, "coupling_weighted_logarithmic_mean_phonon_energy_meV": 14, "coupling_weighted_root_mean_square_phonon_energy_meV": 18, "lambda_times_mean_square_phonon_energy_meV2": 160, "phonon_energy_below_which_half_of_lambda_lies_meV": 12, "highest_phonon_energy_meV": 84}, "structure": {"cell": {"a": 9.407, "c": 2.999}, "sites": [["Nb", "2a", 0, 0, 0], ["Nb", "4g", 0.1762, 0.6762, 0], ["Ru", "2c", 0, 0.5, 0.5], ["Ru", "8j", 0.0713, 0.2184, 0.5], ["B", "4g", 0.3786, 0.8786, 0]], "relaxed_in": "r²SCAN", "starting_structure": "a calculated one from the Materials Project"}, "ground_state": {"method": "r²SCAN", "program": "dft", "energy_above_hull_meV_per_atom": 0, "magnetic_order": "none"}, "notes_on_the_results": {"notes": ["The anisotropic transition temperature is from equations that let the gap vary over the Fermi surface, and follow the density of states away from the Fermi level. At a quarter of that temperature, the middle 90% of the states at the Fermi level have gaps of 0.05 to 0.97 meV, a spread of 167% of their mean. Those gaps fall into two groups, with about 40% of the states near 0.07 and the rest near 0.91 meV.", "The isotropic gap and coherence length may be far off in a crystal with two groups of gaps.", "With an eighth of the points on the mesh for the Fermi surface, λ comes out 6% lower, and the transition 0.3 K lower. That is usually mostly the coarser mesh's own error, and no error bar. The full mesh's density of states is within 3% of the converged one. The phonons' own mesh wasn't refined. At q = (0.5, 0, 0), q = (0.5, 0, 0.5), q = (0.5, 0.5, 0) and q = (0.5, 0.5, 0.5) in the reciprocal axes of the cell that is given, where a distortion would double the primitive cell, the phonons are merely interpolated, so an instability there could be missed.", "A run warned that the anisotropic equations gave gaps of both signs. An assumed μ* can then stand for too little repulsion, so their transition temperature may be too high.", "The anisotropic transition temperature is over three times the isotropic one. It and the gaps' spread may rest on the coupling between a few states, which the mesh may not resolve."]}, "run_times": {"this_property": ["r²SCAN single point, 2 runs (20 atoms): 9 s (32 k-points) and 36 s (324 k-points) on 4 vCPUs.", "r²SCAN relaxation (20 atoms, 144 k-points, 3 steps): 25 s on 4 vCPUs (Intel Xeon Platinum 8488C).", "r²SCAN DFPT electron–phonon coupling with its ground state, Boltzmann resistivity and Eliashberg equations (20 atoms, 108 k-points, 4-point q-mesh, 2,048-point fine k- and q-mesh): 93 min on 60 vCPUs (Intel Xeon).", "Together these used 93 vCPU-hours."]}}